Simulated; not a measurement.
{"formula": "BaV2O6·H2O", "space_group": "P2_12_12_1", "property": "the paramagnet's gap, local moments and mass enhancement, from its d electrons' repulsion", "method": {"name": "DFT+DMFT, starting from the crystal as relaxed in r²SCAN", "program": "w2dynamics 1.1.5; Quantum ESPRESSO 7.5; TRIQS 4.0.2", "settings": {"double_counting": "following", "kelvin": 600, "anion_u": true}, "run_in": "r²SCAN+DMFT at 600 K", "by_quantity": ["band gap: r²SCAN+DMFT at 600 K, paramagnetic"], "in_general": "Dynamical mean-field theory solves open d shells' density–density repulsion by quantum Monte Carlo, without magnetic order, spin–orbit coupling or correlations between atoms. It starts from DFT, with a fixed U lowering anions' p levels. U is from linear response (±0.5 eV), and J 70% of the atom's. Gaps are mostly within 1 eV of measurement (Fe₂O₃'s is nearly doubled), γ within about threefold. Some Mott insulators stay metallic. Its bands are r²SCAN's, or PBEsol's if that loop fails, lets a d count run away or loses a high spin. In our tests its gaps on r²SCAN's and PBEsol's bands differed by up to about 0.8 eV, either way. On r²SCAN's its γ was lower in 9 of 10 metals, typically by 15%, and so further below measurement in 8. On r²SCAN's bands over a third of the high-spin oxides of Mn, Fe and Co didn't settle, and so got no values. On PBEsol's, the fluoride MnF₂'s gap is 2 to 4 eV too narrow. Quantum ESPRESSO gives the bands and U. TRIQS gives the orbitals and lattice sums, and w2dynamics the Monte Carlo, which TRIQS repeats. Our own scripts run the loop, fit the self-energy, and derive gaps, masses and γ.", "caveats": ["A broad band may give none, though it holds many states. The gap is found from a self-energy that is continued from imaginary frequencies, so gaps that differ by under about 0.4 eV may differ only by noise.", "Hund's coupling, the double counting and the use of a U on anions were chosen here to suit measured gaps, masses and heat capacities, perhaps including this crystal's."]}, "values": {"paramagnet's_state_by_DMFT_(insulator_semimetal_bad_metal_damped_metal_or_Fermi_liquid)": "insulator", "paramagnet's_gap_by_DMFT_in_eV": 4.4, "magnetic_ions'_share_of_the_states_at_the_poorer_edge_of_the_gap_by_DMFT_taken_as_0_if_there_is_no_gap_or_a_wide_band_sets_it_in_%": 0, "mass_enhancement_by_DMFT": null, "electronic_heat_capacity_coefficient_γ_by_DMFT_per_formula_unit_in_mJ/(mol_K²)": null, "paramagnet's_largest_lasting_local_moment_along_one_axis_by_DMFT_in_μB": 0.1, "largest_instantaneous_local_moment_along_one_axis_by_DMFT_in_μB": 1.46}, "structure": {"cell": {"a": 7.39, "b": 8.996, "c": 9.797}, "sites": [["Ba", "4a", 0.237, 0.1051, 0.4737], ["V", "4a", 0.0308, 0.7708, 0.6769], ["V", "4a", 0.2215, 0.4971, 0.4918], ["O", "4a", 0.0075, 0.2373, 0.6607], ["O", "4a", 0.0558, 0.5956, 0.5911], ["O", "4a", 0.1023, 0.3818, 0.3954], ["O", "4a", 0.1051, 0.8598, 0.3353], ["O", "4a", 0.1419, 0.6041, 0.0848], ["O", "4a", 0.1573, 0.3734, 0.8896], ["O", "4a", 0.2139, 0.8733, 0.6705], ["H", "4a", 0.0156, 0.8719, 0.2628], ["H", "4a", 0.152, 0.7599, 0.3258]], "relaxed_in": "r²SCAN", "starting_structure": "one from the Crystallography Open Database (Avtamonova et al., Izvestiya Akademii Nauk SSSR, Neorganicheskie Materialy, 1988), to which we added H by geometry"}, "notes_on_the_results": {"notes": ["DFT+DMFT of the paramagnet at 600 K, by w2dynamics and TRIQS on Quantum ESPRESSO's r²SCAN bands without spin (with a GGA's pseudopotentials). The p levels are lowered by a fixed U, from linear response in other compounds: 8 eV on O. The d shells have U from linear response in PBEsol and J at 70% of the free atom's: 5.3 and 0.64 eV for V1; 5.3 and 0.64 eV for V2.", "The paramagnet is an insulator, with a gap of 4.4 eV, where the bands have a gap of 4.2 eV. In their nearest 0.5 eV, the main bodies of states are 2% V1 d and 2% V2 d on the filled side and 40% V1 d and 39% V2 d on the empty one.", "V1's d shell holds 2.57 electrons with its share of the bonds (2.78 in the bands), and that number fluctuates by ±1.03. Electrons in each orbital, lowest level first: e 0.44; e 0.49; t₂ 0.50; t₂ 0.55; t₂ 0.59.", "V1's moment is 1.46 μB at any instant, as a root mean square along one axis, and 0.00 μB of that lasts rather than being screened. Its d states peak at about −5.4, +2.9 and +5.0 eV from the middle of the gap.", "V2's d shell holds 2.57 electrons with its share of the bonds (2.78 in the bands), and that number fluctuates by ±1.03. Electrons in each orbital, lowest level first (x lies along a, and z at right angles to a and b): e 0.44; e 0.48; t₂ 0.50; t₂ (dxz) 0.55; t₂ 0.60.", "V2's moment is 1.46 μB at any instant, as a root mean square along one axis, and 0.07 μB of that lasts rather than being screened. Its d states peak at about −5.4, +2.9 and +5.0 eV from the middle of the gap. Peaks that lie over 1 eV away are rough, and may merge. A broad band may give none, though it holds many states. The gap is found from a self-energy that is continued from imaginary frequencies, so gaps that differ by under about 0.4 eV may differ only by noise."]}, "run_times": {"this_calculation": ["Quantum ESPRESSO, DFPT@PBEsol linear-response Hubbard U with its ground state (48 atoms, 2 perturbed atoms, coarse k- and q-meshes): 34 min on 16 vCPUs (Intel Xeon)."]}}